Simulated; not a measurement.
{"formula": "Ag2Ga2TeSe3", "space_group": "C2", "property": "point defect", "of": {"defect": "F on Te's site"}, "method": {"name": "r²SCAN+rVV10 supercell at one k-point, searched from several starting structures in PBEsol, corrected for its size, and set against HSE06's band edges", "program": "VASP 6.6.1, with our DFT code for the band edges and the permittivity, and pydefect 0.10.1 for the correction", "known_error": "Twenty donors' levels were 0.15 eV from measured ones on average, but the seven deeper than 0.1 eV were 0.4 off and the worst 1.4; formation energies were 0.5 eV off for Schottky and Frenkel pairs, nearly all in halides, and a like calculation of neutral oxygen vacancies was 0.8 eV off."}, "notes": ["Charges from +1 to −1 were calculated, in a supercell of 48 atoms whose images lie 11.1 Å apart. There, at one mean-value k-point, away from Γ, VASP relaxed eight defect structures with PBEsol, and then, with r²SCAN+rVV10, the best at each charge that the defect held. A relaxation stops, often at its first step in the second functional, once it is predicted to gain under 4 meV more in the first or 8 meV in the second, and that gain is counted. One that runs out of steps may have up to 50 meV left. The size correction (after Kumagai and Oba) uses a static permittivity of 10.8 to 11.1 by axis.", "F₂ is taken as no richer than at 1000 K and 1 bar, and all else is at 0 K.", "Only the nearest neighbours are listed, so longer bonds may be left out.", "The remaining notes are on the crystal's structure and ground state.", "r²SCAN+rVV10 puts Cu's and Ag's filled d levels too high, so such a compound's gap is typically 0.6 to 1.1 eV too narrow, and can close."], "structure": {"cell": {"a": 12.629, "b": 6.01, "c": 6.144, "beta": 117.71}, "sites": [["Ag", "4c", 0.1343, 0, 0.8754], ["Ga", "4c", 0.1276, 0.4748, 0.3867], ["Te", "2a", 0, 0.7146, 0], ["Se", "2b", 0, 0.2561, 0.5], ["Se", "4c", 0.251, 0.2306, 0.286]], "relaxed_in": "r²SCAN+rVV10", "starting_structure": "a calculated one from the Materials Project"}, "values": {"host_band_gap_eV": 1.37, "stable_charges": [1, -1], "transition_levels": [{"charges": "+1/-1", "above_valence_band_eV": 0.93, "below_conduction_band_eV": 0.44}], "formation_energy_with_fermi_level_at_valence_band_top_eV": {"+1": 0.93, "0": 2.25, "-1": 2.79}, "formation_energy_with_fermi_level_in_mid_gap_eV": 1.61, "growth_for_these_energies": {"favours_the_defect": "most", "chemical_potentials_from_elements_at_0_K_eV": {"F": -3.67, "Te": -0.24}, "in_equilibrium_with": ["the phases into which the crystal would decompose, in its place", "elemental Ag", "solid Ga₂Se₃ from the Materials Project", "solid GaF₃ from the Materials Project", "solid AgGaSe₂ from the Materials Project"]}}, "ground_state": {"method": "r²SCAN+rVV10", "program": "our DFT code", "energy_above_hull_meV_per_atom": 12, "magnetic_order": "none"}, "notes_on_the_results": {"notes": ["Aligned by the mean electrostatic potential, HSE06's valence-band top lies 0.32 eV below r²SCAN+rVV10's, and its conduction-band bottom 0.25 eV above r²SCAN+rVV10's, whose gap is 0.79 eV with the supercell's settings. These values leave out spin–orbit coupling, which narrows the ground state's gap by 0.07 eV. Unless it is said below, a deep level stays put while those edges move, so its depth changes by that edge's shift.", "The level (+1/−1) takes more than one electron at once (negative U), and there the charge 0 lies 0.39 eV higher.", "At a charge of +1, it has 2 Ga at 2.00 Å, where Te had 2 Ga at 2.60 Å and 2 Ag at 2.76 Å (of which 2 Ag are now 3.95 Å away), and lies 1.0 Å off the site. At a charge of −1, it has 1 Ga at 1.82 Å and 1 Ag at 2.76 Å, where Te had 2 Ga at 2.60 Å and 2 Ag at 2.76 Å (of which 1 Ag is now 3.12 Å away and 1 Ga is now 2.98 Å away), and lies 1.1 Å off the site, and one Ag atom has moved 1.3 Å towards the defect's site.", "These energies put the crystal 12 meV per atom above its competing phases of other formulas, which is within the functional's error, so it is taken as level with them, which narrows the chemical potentials' range or fixes them.", "The following capture's numbers are only for information, and aren't settled, since its level may in truth be shallow. At a charge of 0 the defect can capture an electron from the conduction-band bottom, which frees 0.83 eV. The atoms then move, by 19.2 amu^½ Å in mass-weighted distance, and give 1.13 eV to phonons, which is more than that, so it gives off no light. Of that relaxation, 0.05 eV is the correction for the cell's size, mostly for the ions' polarisation beyond it. The motion and its forces are only those within the cell. By the forces that set off that motion, the phonons' mean energy is 15 meV, and so the Huang–Rhys factor is 75. The two states' parabolas cross 0.02 eV up, which is the classical barrier to capture without light. Any error in HSE06's gap passes into these energies. This capture is at the level (0/−1), 0.54 eV above the valence-band top and 0.83 eV below the conduction-band bottom. That isn't among the levels above, since the state at a charge of 0 misses being stable by 0.39 eV where it comes nearest. In that state, with one unpaired electron and 39% of the atoms' spin on one Ga, it has 2 Ga at 1.87 to 2.23 Å, where Te had 2 Ga at 2.60 Å and 2 Ag at 2.76 Å (of which 2 Ag are now 3.55 to 3.60 Å away), and lies 0.9 Å off the site."]}, "run_times": {"this_property": ["Our DFT code, r²SCAN single point, 2 runs (8 atoms): 11 s (48 k-points) and 19 s (200 k-points) on 4 vCPUs.", "Our DFT code, r²SCAN single point with band energies, 3 runs (8 atoms): from 8 s (120 k-points, bands at 5 k-points) to 81 s (120 k-points, bands at 194 k-points) on 4 vCPUs, summing to 1.7 min.", "Our DFT code, HSE06 single point with band energies (8 atoms, 75 k-points, bands at 2 k-points): 1.7 min on 16 vCPUs (AMD EPYC).", "Our DFT code, r²SCAN DFPT Γ-point phonons, permittivity and Born charges with their ground state (8 atoms, 120 k-points, 7×7×7 k-mesh for the density and further k-points of its own for the field's response): 2.9 min on 16 vCPUs (AMD EPYC).", "pydefect, finite-size charge corrections, 10 runs: 1 to 3 s each on 4 vCPUs, summing to 20 s.", "Its runs, timed or not, include those on the perfect crystal, and any on an element, but not those behind its hull of competing phases."]}}